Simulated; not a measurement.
{"material": "amorphous SiO₂/largely crystalline HfO₂ with an oxide layer of 50% Be and 50% Mg, at 10.9×10¹⁴ cations/cm²", "family": "thinner and thicker dipole layers between amorphous silica and largely crystalline hafnia", "design": {"dopant": "Be", "codopant": "Mg", "share": 50, "cations": 12}, "added_cations_1e14_per_cm2": {"Be": 5.44, "Mg": 5.44}, "method": "Learned potentials made this structure. NEP89 quenched the two films, and PET-MAD relaxed them, and then, with every mass set to 25 u, melted the middle of the stack at 5000 K, held it at 3200 K for 4.5 ps, cooled it to 1400 K in 9 ps and then to 100 K, and relaxed it. r²SCAN at 500 eV (PAW, Γ point, dipole correction) then relaxed it for up to 12 steps, towards 0.12 eV/Å. Atoms tagged 0 stayed where the potentials put them, and those tagged 2 moved as one body. The undoped stacks' and crystalline oxides' values were calculated beforehand in the DFT code, with the same PAW files. A threshold shift is the vacuum step of a blank, which is the same stack with a layer of HfO₂, less this stack's. The blank's layer has as many cations as this one. What HSE06 adds to the blank is taken from a blank with eight. No cell was tested for whether bonds still join the silica to the hafnia.", "check_against_measurements": "At this dose the method failed its check. With La, Al and Y, mean shifts from the blank were 0.37 V off, where predicting no shift gives 0.29, though the three came out in the measured order. From the stack with no layer, which wasn't the check's zero, they were 0.20 V off. The measured values were interpolated or scaled from other doses, and the other elements and quantities are unchecked at this one. No measured shift was compared for Be. Measured with Mg alone, in other stacks: −0.2 V (Ritzenthaler et al., ICICDT 2015) and −0.5 V (Sato et al., VLSI Symposium 2008), both at unknown doses.", "limits": "There is no silicon channel, gate metal or fixed charge, and the layer was put at the interface by hand. The potentials have no explicit long-range electrostatics. PET-MAD's energies favour large dipoles more than r²SCAN's do, so it probably exaggerates differences between layers. The slab's free faces can set its gap. The melt's height is fixed by an assumed volume for each oxide, which the added thickness mostly repeats.", "note": "This is one small glass. Its step scatters from glass to glass by 0.6 to 1.2 V, depending on the layer, so only the mean of many is a prediction. A state's shares are as the DFT code divides it among the atoms, and another division would give other shares.", "zero_of_the_shifts": "The blank only adds HfO₂ to HfO₂, which should shift nothing, yet its vacuum step lies 0.41 ± 0.05 V from that of the stack with no layer, for an unknown cause. So the zero of these shifts is unsure by about that much, and those from the blank were mostly more negative than the measured ones. This layer's mean shift is negative from the blank and positive from the stack with no layer, so the calculation doesn't show which way it moves a threshold.", "threshold_shift_of_all_cells_V": {"mean": -0.399, "standard_error": 0.084, "cells": 128, "mean_from_the_stack_with_no_layer": 0.011}, "r2SCAN": {"vacuum_step_hafnia_less_silica_eV": 0.503, "slab_gap_eV": 3.426, "highest_filled_state_shares": {"O": 0.95, "Si": 0.0, "Hf": 0.05, "Mg": 0.0, "Be": 0.0}, "lowest_empty_state_shares": {"O": 0.65, "Si": 0.34, "Hf": 0.0, "Mg": 0.0, "Be": 0.0}, "threshold_shift_V": -1.94, "largest_force_left_eV_per_angstrom": 0.116, "dopants": {"Be": {"effective_coordination_number": 3.25, "oxygen_bond_angstrom": 1.576, "share_of_its_oxygens_on_Si": 0.43, "share_of_its_oxygens_on_Hf": 0.5}, "Mg": {"effective_coordination_number": 4.38, "oxygen_bond_angstrom": 2.028, "share_of_its_oxygens_on_Si": 0.55, "share_of_its_oxygens_on_Hf": 0.5}}, "Si_O_Si_bridges": 40, "oxygens_on_one_Si": 15, "O_O_bonds": 0}, "structure_from_the_learned_potentials": {"cell_angstrom": [10.5, 10.5, 28.0], "elements": "O O O O Si O Si O O O O O Si O O Si Si Si O Si Si O O O Si O Si O O Si O O O Si O O O O O Si Si O O Si O O O O O Si Si O O O O O O Si Si O Si O O O Si Si O O Si O O Si O Hf Hf O O O O O O O O O O O O Hf O O Hf Hf O O O Hf Hf O O Hf O Hf Hf O Hf Hf Hf Hf O O Hf O Hf O O O O O O O O O O Hf O O O O Hf Hf Hf Hf O O O O Hf O Hf O O Hf O O Mg O Mg O O O Be Be O O O O Be Mg O Be Mg O Mg Be O O Mg Be", "tags": "010011110010000101000110111100010010000011101100100010111111000110101101212112222211122112221222111211121121112222121111211121222112122222212111111111111111111111111111", "positions_angstrom": [[7.958, 3.794, 7.536], [6.264, 8.449, 9.83], [5.118, 6.359, 5.236], [9.864, 5.05, 5.985], [2.85, 9.765, 9.423], [1.253, 2.995, 9.958], [4.379, 3.671, 10.043], [6.052, 9.953, 11.818], [9.252, 0.925, 7.687], [0.346, 1.408, 5.554], [8.887, 3.185, 13.923], [6.62, 9.999, 7.55], [1.799, 3.466, 8.498], [5.679, 4.941, 7.324], [5.818, 0.955, 5.377], [0.481, 7.832, 11.929], [1.825, 1.175, 6.232], [6.019, 8.333, 11.472], [1.164, 7.209, 6.442], [4.845, 2.131, 5.927], [5.746, 4.946, 5.692], [5.975, 3.637, 9.558], [8.636, 5.598, 14.97], [1.703, 10.051, 6.237], [2.198, 1.795, 10.579], [6.29, 1.89, 12.072], [8.335, 6.485, 11.886], [7.694, 5.184, 12.576], [5.318, 7.782, 7.565], [0.31, 5.913, 7.016], [3.46, 8.271, 5.891], [4.191, 4.678, 11.216], [8.858, 8.914, 8.716], [5.643, 9.071, 8.499], [3.205, 9.382, 10.945], [2.117, 8.838, 8.316], [7.311, 4.863, 5.227], [4.976, 3.59, 5.175], [1.847, 2.175, 7.52], [2.095, 8.552, 6.717], [9.46, 7.469, 9.343], [0.191, 9.281, 12.599], [7.674, 0.578, 9.941], [9.296, 1.217, 6.058], [9.826, 6.795, 12.478], [3.356, 3.923, 8.774], [4.357, 10.012, 8.816], [9.771, 6.56, 8.042], [8.472, 6.542, 10.24], [6.4, 3.652, 8.008], [5.002, 7.804, 5.965], [8.697, 2.614, 5.481], [0.183, 7.926, 10.293], [8.28, 0.032, 5.508], [2.141, 1.343, 12.066], [8.614, 0.4, 12.344], [4.295, 8.816, 14.58], [8.357, 10.434, 8.653], [7.209, 0.684, 11.624], [1.998, 7.304, 12.133], [6.719, 10.214, 5.912], [3.318, 1.574, 5.654], [5.481, 2.404, 7.437], [0.282, 1.017, 14.041], [9.807, 10.437, 13.378], [8.514, 4.124, 6.039], [1.922, 0.565, 9.538], [6.064, 8.851, 5.288], [7.937, 4.416, 14.044], [7.341, 7.744, 12.168], [1.253, 4.799, 7.749], [3.554, 7.662, 15.406], [6.34, 2.45, 21.001], [9.069, 9.534, 18.643], [7.804, 2.448, 22.394], [9.994, 7.522, 15.638], [10.013, 4.17, 19.258], [1.086, 5.951, 21.004], [1.087, 9.455, 21.001], [1.089, 2.454, 21.011], [9.062, 9.464, 20.803], [3.851, 7.704, 22.76], [7.766, 0.677, 18.898], [0.699, 4.655, 15.431], [2.167, 8.211, 16.039], [6.657, 4.196, 22.823], [3.814, 9.465, 20.804], [1.086, 1.18, 17.343], [4.999, 2.198, 17.059], [3.849, 4.202, 22.77], [5.227, 7.699, 21.294], [7.809, 5.947, 22.392], [7.847, 7.768, 18.733], [1.412, 7.703, 22.813], [9.065, 2.451, 20.812], [5.221, 0.701, 21.293], [6.235, 3.95, 16.94], [5.195, 9.514, 17.314], [7.23, 7.918, 15.318], [10.471, 0.704, 21.296], [5.046, 0.716, 19.209], [6.444, 7.867, 17.219], [3.834, 9.357, 18.743], [6.662, 7.698, 22.819], [3.869, 6.028, 18.41], [6.405, 0.684, 17.302], [7.809, 9.452, 22.39], [3.826, 2.365, 18.698], [10.344, 0.786, 19.093], [2.717, 0.41, 18.181], [2.559, 5.951, 22.39], [6.336, 9.45, 21.004], [2.558, 2.452, 22.398], [9.097, 4.202, 22.767], [10.092, 2.549, 17.054], [1.405, 0.701, 22.822], [0.062, 9.693, 17.032], [7.488, 4.028, 18.763], [2.566, 7.805, 18.717], [7.527, 2.358, 16.925], [9.096, 0.7, 22.768], [10.355, 7.883, 19.124], [4.755, 4.205, 19.134], [8.518, 5.785, 18.765], [6.654, 0.701, 22.819], [2.047, 5.659, 17.558], [3.847, 0.704, 22.766], [1.408, 4.205, 22.825], [10.474, 7.704, 21.291], [8.796, 2.453, 18.652], [0.963, 7.432, 17.466], [10.473, 4.2, 21.299], [7.832, 9.592, 16.978], [9.064, 5.953, 20.807], [9.101, 7.705, 22.76], [3.816, 5.948, 20.807], [2.558, 9.455, 22.388], [3.814, 2.456, 20.812], [5.221, 4.197, 21.298], [1.984, 2.86, 18.254], [6.338, 5.946, 21.008], [2.738, 4.36, 15.476], [5.114, 7.603, 19.146], [6.494, 4.005, 14.787], [3.695, 5.576, 12.777], [4.258, 4.608, 16.761], [2.322, 1.446, 13.959], [4.245, 0.898, 13.848], [4.695, 7.534, 11.917], [6.874, 5.87, 17.311], [9.956, 9.06, 15.728], [8.505, 7.121, 15.182], [9.923, 5.827, 17.336], [3.568, 3.7, 13.849], [3.249, 6.254, 14.587], [4.481, 7.147, 16.702], [10.06, 5.715, 15.703], [4.284, 0.63, 11.91], [9.039, 9.735, 14.65], [7.54, 9.538, 15.3], [10.367, 2.768, 15.012], [3.858, 2.109, 10.444], [5.329, 2.63, 13.741], [4.956, 10.228, 14.603], [1.906, 2.253, 15.701], [6.359, 0.097, 15.219], [0.655, 4.235, 17.687], [3.257, 8.082, 11.738]]}, "structure_after_r2SCAN": {"cell_angstrom": [10.5, 10.5, 28.0], "elements": "O O O O Si O Si O O O O O Si O O Si Si Si O Si Si O O O Si O Si O O Si O O O Si O O O O O Si Si O O Si O O O O O Si Si O O O O O O Si Si O Si O O O Si Si O O Si O O Si O Hf Hf O O O O O O O O O O O O Hf O O Hf Hf O O O Hf Hf O O Hf O Hf Hf O Hf Hf Hf Hf O O Hf O Hf O O O O O O O O O O Hf O O O O Hf Hf Hf Hf O O O O Hf O Hf O O Hf O O Mg O Mg O O O Be Be O O O O Be Mg O Be Mg O Mg Be O O Mg Be", "tags": "010011110010000101000110111100010010000011101100100010111111000110101101212112222211122112221222111211121121112222121111211121222112122222212111111111111111111111111111", "positions_angstrom": [[7.958, 3.794, 7.536], [6.276, 8.451, 9.82], [5.118, 6.359, 5.236], [9.864, 5.05, 5.985], [2.856, 9.75, 9.437], [1.268, 2.992, 9.956], [4.382, 3.676, 9.998], [6.069, 9.946, 11.812], [9.252, 0.925, 7.687], [0.346, 1.408, 5.554], [8.921, 3.177, 13.837], [6.62, 9.999, 7.55], [1.799, 3.466, 8.498], [5.679, 4.941, 7.324], [5.818, 0.955, 5.377], [0.486, 7.847, 11.902], [1.825, 1.175, 6.232], [6.032, 8.329, 11.464], [1.164, 7.209, 6.442], [4.845, 2.131, 5.927], [5.746, 4.946, 5.692], [5.986, 3.628, 9.551], [8.697, 5.605, 14.874], [1.703, 10.051, 6.237], [2.22, 1.791, 10.565], [6.259, 1.877, 12.057], [8.344, 6.482, 11.859], [7.7, 5.17, 12.519], [5.318, 7.782, 7.565], [0.31, 5.913, 7.016], [3.46, 8.271, 5.891], [4.174, 4.728, 11.118], [8.858, 8.914, 8.716], [5.643, 9.071, 8.499], [3.228, 9.369, 10.946], [2.117, 8.838, 8.316], [7.311, 4.863, 5.227], [4.976, 3.59, 5.175], [1.847, 2.175, 7.52], [2.095, 8.552, 6.717], [9.458, 7.466, 9.342], [0.19, 9.317, 12.512], [7.654, 0.587, 9.924], [9.296, 1.217, 6.058], [9.829, 6.81, 12.442], [3.364, 3.91, 8.72], [4.357, 10.012, 8.816], [9.771, 6.56, 8.042], [8.467, 6.529, 10.215], [6.4, 3.652, 8.008], [5.002, 7.804, 5.965], [8.697, 2.614, 5.481], [0.196, 7.919, 10.261], [8.28, 0.032, 5.508], [2.209, 1.338, 12.048], [8.634, 0.437, 12.291], [4.409, 8.779, 14.454], [8.37, 10.434, 8.668], [7.207, 0.69, 11.615], [1.99, 7.341, 12.123], [6.719, 10.214, 5.912], [3.318, 1.574, 5.654], [5.481, 2.404, 7.437], [0.325, 1.038, 13.962], [9.832, 10.466, 13.314], [8.514, 4.124, 6.039], [1.936, 0.558, 9.53], [6.064, 8.851, 5.288], [7.976, 4.411, 13.992], [7.362, 7.747, 12.141], [1.253, 4.799, 7.749], [3.643, 7.666, 15.31], [6.441, 2.457, 20.881], [9.152, 9.542, 18.537], [7.906, 2.454, 22.274], [10.063, 7.536, 15.501], [10.111, 4.186, 19.135], [1.188, 5.957, 20.884], [1.188, 9.462, 20.881], [1.191, 2.46, 20.89], [9.164, 9.47, 20.683], [3.952, 7.711, 22.64], [7.859, 0.683, 18.807], [0.762, 4.676, 15.295], [2.261, 8.243, 15.926], [6.758, 4.203, 22.703], [3.915, 9.471, 20.684], [1.153, 1.191, 17.258], [5.061, 2.198, 16.928], [3.95, 4.209, 22.65], [5.328, 7.705, 21.174], [7.911, 5.954, 22.272], [7.933, 7.79, 18.634], [1.513, 7.71, 22.693], [9.166, 2.458, 20.691], [5.322, 0.707, 21.173], [6.298, 3.976, 16.946], [5.261, 9.526, 17.185], [7.299, 7.931, 15.221], [10.572, 0.71, 21.176], [5.144, 0.719, 19.077], [6.523, 7.874, 17.133], [3.912, 9.361, 18.626], [6.764, 7.705, 22.699], [3.942, 6.037, 18.304], [6.483, 0.696, 17.228], [7.911, 9.459, 22.27], [3.895, 2.353, 18.58], [10.441, 0.803, 18.976], [2.806, 0.427, 18.059], [2.66, 5.957, 22.27], [6.438, 9.456, 20.884], [2.659, 2.458, 22.278], [9.198, 4.209, 22.647], [10.161, 2.557, 16.943], [1.506, 0.707, 22.702], [0.14, 9.697, 16.92], [7.586, 4.056, 18.708], [2.647, 7.804, 18.596], [7.586, 2.386, 16.869], [9.198, 0.707, 22.648], [10.446, 7.886, 18.998], [4.884, 4.193, 18.986], [8.62, 5.809, 18.663], [6.755, 0.707, 22.699], [2.136, 5.664, 17.407], [3.948, 0.71, 22.646], [1.51, 4.211, 22.705], [10.576, 7.71, 21.171], [8.88, 2.471, 18.562], [1.054, 7.438, 17.351], [10.574, 4.207, 21.179], [7.9, 9.607, 16.88], [9.165, 5.96, 20.687], [9.202, 7.711, 22.64], [3.918, 5.955, 20.687], [2.659, 9.462, 22.268], [3.915, 2.462, 20.692], [5.323, 4.204, 21.178], [2.054, 2.872, 18.163], [6.439, 5.953, 20.888], [2.811, 4.372, 15.393], [5.199, 7.616, 19.019], [6.558, 4.013, 14.758], [3.941, 5.538, 12.78], [4.328, 4.622, 16.664], [2.369, 1.402, 13.939], [4.268, 0.862, 13.846], [4.718, 7.505, 11.881], [6.97, 5.885, 17.221], [10.015, 9.067, 15.636], [8.571, 7.134, 15.069], [10.008, 5.845, 17.211], [3.727, 3.703, 13.806], [3.329, 6.259, 14.503], [4.561, 7.152, 16.604], [10.13, 5.732, 15.586], [4.342, 0.702, 11.91], [9.085, 9.757, 14.578], [7.598, 9.551, 15.226], [10.428, 2.8, 14.914], [3.87, 2.121, 10.396], [5.418, 2.535, 13.867], [5.03, 10.196, 14.548], [1.974, 2.291, 15.614], [6.437, 0.128, 15.108], [0.73, 4.244, 17.567], [3.273, 8.071, 11.757]]}, "run_times": ["melt and quench of 2 cells with the learned potential PET-MAD, 64 runs (168 atoms): 2,767 to 6,503 s each on 4 vCPUs (AMD EPYC, Intel Xeon).", "r²SCAN relaxation, 128 runs (168 atoms): 121 to 727 s each on 16 vCPUs (AMD EPYC, Intel Xeon).", "HSE06 single point, 4 runs (168 atoms): 395 to 955 s each on 16 vCPUs (AMD EPYC, Intel Xeon)."]}